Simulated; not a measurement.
{"material": "A free film of tetragonal (P4₂/nmc) HfO2 with (001) faces, 8 layers of cations thick, at its crystal's own lattice, bare", "series": ["A free film of tetragonal (P4₂/nmc) HfO2 with (001) faces, at its crystal's own lattice, bare. What changes is the thickness.", "A free film of HfO2 with faces that come from the fluorite cube's {100}, 8 layers of cations thick, at its crystal's own lattice, bare. What changes is the phase and its face.", "A free film of a compound in the phase tetragonal (P4₂/nmc) with (001) faces, 8 layers of cations thick, at its crystal's own lattice, bare. What changes is the compound.", "A free film of tetragonal (P4₂/nmc) HfO2 with (001) faces, 8 layers of cations thick, bare. What changes is the strain.", "A free film of tetragonal (P4₂/nmc) HfO2 with (001) faces, 8 layers of cations thick, at its crystal's own lattice, with both faces ended alike. What changes is the ending."], "method": "Plane-wave PAW DFT in VASP 6.6.1, with static nuclei and a 600 eV cutoff, on a neutral periodic film of Hf16O32 with 14 Å of vacuum and a dipole correction. It was cut from the crystal's r²SCAN+rVV10 structure (indexed on a cell of 3.565, 3.565 and 5.157 Å at 90.0°, 90.0° and 90.0°), with a face of 5.042 × 5.042 Å at 90.0°. Energies are on a 2×2 k-mesh that is shifted off Γ. Levels are on a 2×2 one with Γ, which can miss a band's edge, and so are HSE06's energies, as differences from r²SCAN+rVV10's. One-shot HSE06 is HSE06's energy and levels on r²SCAN+rVV10's orbitals, without self-consistency. There is no vibrational energy, substrate or electrode. The learned potential PET-MAD, with an electrostatic term of ours, relaxed 153 arrangements of a face on 1 cut between the layers of cations, with the inside held, and then 14 whole films. It also relaxed 2 starts made from the forms that like films take at another thickness or strain, in a smaller cell or in a like compound. With steps from PET-MAD, r²SCAN+rVV10 relaxed 1 structure. No larger cell was searched, and no other phase unless this film or a like one fell into it. Every atom was free, with no symmetry. The other functionals' values are single points on that structure and on its crystal's. By our own marks, a film keeps its phase if at most a twentieth of its middle layers' bonds break, as few are new, and as vectors they lie within 0.3 Å of the crystal's on average, and keep 40% of the differences between their lengths. A bond that moves by over 1.2 Å counts as broken.", "known_errors": ["r²SCAN+rVV10's bare surface energies, as means over Wulff shapes, against 17 measured on oxides, nearly all by calorimetry on powders: 28% off on average (our mark is 25%), and 7 are too large in size; the changes between them are 79% off (mark 50%), and 37 of 49 go the right way. This missed our marks. The measurements disagree too: monoclinic ZrO2 has 3.45 J/m² by its heat of solution (Radha et al., 2009), and 1.93 by that of adsorbing water (Drazin and Castro, 2015).", "r²SCAN+rVV10's shifts of the outer atoms, against 18 from diffraction on TiO2, Al2O3, MgO and ZnO: 64% off on average (our mark is 40%), and 12 are too large in size; 16 of 18 have the right sign. This missed our marks.", "The crystals' ionisation energies in HSE06, one-shot or self-consistent, against 9 from photoemission on oxides and GaN: 7% off on average (our mark is 10%), and 3 are too large in size; the changes between them are 71% off (mark 50%), and 24 of 27 go the right way. This missed our marks.", "A search with twice the effort, from another seed, found a lower form, by over 0.02 J/m², in 0 of 40 bare films that keep their phase. The largest gain was 0.00 J/m², or 0% of their mean surface energy.", "The records give the forms so found, but a film with no such start may have missed as much.", "In PBEsol, Quantum ESPRESSO's energies for each area differ from VASP's by 1.1% on average, in 82 of our bare films.", "On average over the 348 of our bare HfO2 films that had both, one-shot HSE06 differs from self-consistent HSE06 by 0.3% in the energy for each area, +0.05 eV (+0.6%) in the ionisation energy and +0.13 eV (+2.5%) in the gap.", "Another code, our DFT code, with its own PAW files, puts the polar, antipolar and tetragonal crystals' r²SCAN+rVV10 energies over the monoclinic's within 2.1 meV per cation of VASP's, and within 3.5%."], "thickness_at_the_crystal's_density_nm": 2.06, "r²SCAN+rVV10_phase": "Of the 80 bonds that its middle has as cut, it has broken 0, and it has made 0 new. As vectors they lie 0.03 Å from the crystal's, and have 113% of the differences between their lengths. The coordination there is 6.5. So it keeps its phase.", "energies": {"about": "The film's energy over that of its crystal, for the area of its two faces, so it's their mean.", "surface_energy_J_per_m2": {"r²SCAN+rVV10": 1.777, "r²SCAN": 1.487, "PBEsol": 1.447, "LDA": 1.755, "one-shot HSE06": 1.336, "HSE06": 1.332, "spread_as_percent_of_the_main_value": 25}, "the_compound's_usual_phase": "monoclinic (P2₁/c)", "the_film's_energy_over_that_phase's_crystal_meV_per_cation": {"r²SCAN+rVV10": 480.3, "r²SCAN": 442.3, "PBEsol": 421.7, "LDA": 462.7, "one-shot HSE06": 420.4, "HSE06": 418.9}, "its_own_crystal's_part_of_that_meV_per_cation": {"r²SCAN+rVV10": 127.8, "r²SCAN": 147.5, "PBEsol": 134.8, "LDA": 114.6, "one-shot HSE06": 155.5, "HSE06": 154.7}}, "r²SCAN+rVV10_stress": {"about": "The film's stress beyond its crystal's, as the mean of its two faces. It's positive where a face would shrink, and x is along the cell's first axis.", "surface_stress_N_per_m": {"xx": 2.15, "yy": 2.15, "xy": -6.17}}, "levels_eV": {"the_top's_vacuum_over_the_bottom's": {"r²SCAN+rVV10": 0.0, "r²SCAN": 0.0, "PBEsol": 0.0, "LDA": 0.0, "HSE06": 0.0}, "about_the_edges": "Against the vacuum beside each face. The film's own edges are its last filled and first empty levels, wherever in the film they lie. The crystal's edges are those of the bulk, placed by the mean potential at the middle layers' cations, so they leave out surface states and confinement.", "the_film's_own_edges": {"r²SCAN+rVV10": {"top": {"ionisation_energy": 7.68, "electron_affinity": 3.47}, "bottom": {"ionisation_energy": 7.68, "electron_affinity": 3.47}, "gap": 4.21}, "one-shot HSE06": {"top": {"ionisation_energy": 8.46, "electron_affinity": 2.98}, "bottom": {"ionisation_energy": 8.46, "electron_affinity": 2.98}, "gap": 5.48}, "HSE06": {"top": {"ionisation_energy": 8.41, "electron_affinity": 3.05}, "bottom": {"ionisation_energy": 8.41, "electron_affinity": 3.05}, "gap": 5.36}}, "the_crystal's_edges": {"r²SCAN+rVV10": {"top": {"ionisation_energy": 8.35, "electron_affinity": 3.18}, "bottom": {"ionisation_energy": 8.35, "electron_affinity": 3.18}, "gap": 5.17}, "one-shot HSE06": {"top": {"ionisation_energy": 9.06, "electron_affinity": 2.71}, "bottom": {"ionisation_energy": 9.07, "electron_affinity": 2.72}, "gap": 6.35}, "HSE06": {"top": {"ionisation_energy": 9.09, "electron_affinity": 2.84}, "bottom": {"ionisation_energy": 9.09, "electron_affinity": 2.84}, "gap": 6.25}}}, "r²SCAN+rVV10_structure": {"about": "Coordinations are Hoppe's effective ones, with their weighted bond lengths. An anion's charge is Bader's, with its hydrogens'. A face's anions are those down to 1.2 Å under its outer layer of cations.", "space_group_within_0.05_A": "Pmn2_1", "its_cut_leaves_two_like_faces": true, "the_crystal": {"coordination": 6.8, "bond_A": 2.143, "bader_charge_e": 2.67, "anions": ["8 O on 4 cations at 2.21 Å, -1.33 e"]}, "layers_of_cations_from_the_top": {"coordination": [4.6, 5.9, 6.4, 6.5, 6.5, 6.4, 5.9, 4.6], "bond_A": [2.04, 2.103, 2.128, 2.135, 2.135, 2.128, 2.104, 2.041], "bader_charge_e": [2.59, 2.65, 2.66, 2.67, 2.67, 2.66, 2.65, 2.59]}, "spacings_between_them_A": [2.633, 2.6, 2.59, 2.587, 2.59, 2.6, 2.63], "their_changes_from_the_crystal's_percent": [2.1, 0.8, 0.4, 0.3, 0.4, 0.8, 2.0], "each_face's_anions_and_any_foreign_ones_inside": {"top": ["2 O on 2 cations at 2.01 Å, -1.26 e", "2 O on 3 cations at 2.12 Å, -1.32 e"], "bottom": ["2 O on 2 cations at 2.02 Å, -1.26 e", "2 O on 3 cations at 2.13 Å, -1.32 e"]}, "cell_A": [[5.042, 0.0, 0.0], [0.0, 5.042, 0.0], [0.0, 0.0, 34.1]], "fractional_positions": {"O": "0.2203 0.7782 0.7949; 0.7204 0.2782 0.7948; 0.7236 0.7748 0.7400; 0.2237 0.2748 0.7400; 0.2309 0.7675 0.7185; 0.7310 0.2674 0.7185; 0.2461 0.2531 0.6609; 0.7461 0.7531 0.6609; 0.2475 0.7523 0.6434; 0.7475 0.2523 0.6434; 0.7488 0.7525 0.5840; 0.2488 0.2525 0.5840; 0.2488 0.7528 0.5678; 0.7488 0.2527 0.5678; 0.7477 0.7539 0.5079; 0.2477 0.2539 0.5079; 0.2478 0.7541 0.4921; 0.7478 0.2540 0.4921; 0.2487 0.2539 0.4321; 0.7487 0.7539 0.4321; 0.2487 0.7538 0.4159; 0.7487 0.2538 0.4159; 0.7477 0.7537 0.3566; 0.2477 0.2538 0.3566; 0.2468 0.7547 0.3390; 0.7468 0.2547 0.3390; 0.2337 0.2686 0.2814; 0.7338 0.7686 0.2814; 0.2273 0.7751 0.2600; 0.7273 0.2751 0.2600; 0.2245 0.2776 0.2051; 0.7245 0.7776 0.2051", "Hf": "0.4690 0.5294 0.7673; 0.9690 0.0294 0.7673; 0.4971 0.0012 0.6901; 0.9972 0.5012 0.6901; 0.4983 0.5032 0.6139; 0.9983 0.0032 0.6139; 0.9976 0.5040 0.5379; 0.4976 0.0040 0.5379; 0.9982 0.0045 0.4620; 0.4982 0.5045 0.4620; 0.4983 0.0043 0.3861; 0.9983 0.5043 0.3861; 0.9986 0.0037 0.3098; 0.4986 0.5038 0.3098; 0.9735 0.5288 0.2327; 0.4735 0.0288 0.2327"}}, "run_times": ["a crystal's r²SCAN+rVV10 relaxation in VASP, with steps from PET-MAD (12 atoms): 264 s on 8 vCPUs (AMD EPYC).", "a search of the faces with the learned potential PET-MAD, 2 runs (48 atoms): 264 to 312 s each on 16 vCPUs (AMD EPYC, Intel Xeon).", "a film's r²SCAN+rVV10 relaxation in VASP, with steps from PET-MAD (48 atoms): 1,728 s on 16 vCPUs (AMD EPYC).", "relaxations with the learned potential PET-MAD (48 atoms): 65 s on 8 vCPUs (AMD EPYC).", "a film's single points in VASP, in r²SCAN+rVV10, r²SCAN, PBEsol and the LDA, with Bader's charges by critic2 (48 atoms): 1,007 s on 16 vCPUs (AMD EPYC).", "a film's one-shot HSE06 single point in VASP, after one in r²SCAN+rVV10 (48 atoms): 484 s on 16 vCPUs (AMD EPYC).", "a film's HSE06 single point in VASP, after one in r²SCAN+rVV10 (48 atoms): 4,294 s on 32 vCPUs (AMD EPYC).", "a crystal's single points in VASP, in r²SCAN+rVV10, r²SCAN, PBEsol and the LDA, with Bader's charges by critic2, 2 runs (12 atoms): 239 to 288 s each on 8 vCPUs (AMD EPYC).", "a crystal's one-shot HSE06 single point in VASP, after one in r²SCAN+rVV10, 3 runs (12 atoms): 135 to 173 s each on 8 vCPUs (AMD EPYC).", "a crystal's HSE06 single point in VASP, after one in r²SCAN+rVV10 (12 atoms): 555 s on 16 vCPUs (AMD EPYC).", "a crystal's HSE06 single point in VASP, after one in r²SCAN+rVV10, 2 runs (12 atoms): 583 to 947 s each on 32 vCPUs (AMD EPYC).", "a crystal's r²SCAN+rVV10 relaxation in VASP, with steps from PET-MAD (12 atoms): 473 s on 16 vCPUs (AMD EPYC).", "a crystal's single points in VASP, in r²SCAN+rVV10, r²SCAN, PBEsol and the LDA, with Bader's charges by critic2 (12 atoms): 176 s on 16 vCPUs (AMD EPYC)."]}